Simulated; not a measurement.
{"formula": "Ag2HgGeS4", "space_group": "Pc", "property": "point defect", "of": {"defect": "Hg on Ag's site", "site": ["Ag", "2a", 0.2283, 0.317, 0.7537]}, "method": {"name": "HSE06 supercell at one k-point, with the atoms held where r²SCAN left them after a search in PBEsol, and corrected for its size", "program": "VASP 6.6.1, with our DFT code for the band gap and the permittivities, and pydefect 0.10.1 for the correction", "known_error": "This sort of defect wasn't checked systematically, but donors' levels deeper than 0.1 eV were 0.3 eV from measured ones on average, and anion vacancies' 0.5 eV."}, "notes": ["Only the nearest neighbours are listed, so longer bonds may be left out.", "A shallow level's depth isn't the hybrid's own, since the model takes its mass and permittivity from the study in r²SCAN.", "The remaining notes are on the crystal's structure and ground state.", "r²SCAN puts Cu's and Ag's filled d levels too high, so such a compound's gap is typically 0.6 to 1.1 eV too narrow, and can close."], "structure": {"cell": {"a": 6.661, "b": 6.928, "c": 10.405, "beta": 129.46}, "sites": [["Ag", "2a", 0, 0.1512, 0], ["Ag", "2a", 0.2283, 0.317, 0.7537], ["Hg", "2a", 0.7211, 0.3116, 0.2383], ["Ge", "2a", 0.491, 0.1822, 0.4975], ["S", "2a", 0.1596, 0.1835, 0.5001], ["S", "2a", 0.3676, 0.3322, 0.267], ["S", "2a", 0.6081, 0.1179, 0.9922], ["S", "2a", 0.8278, 0.3295, 0.7285]], "relaxed_in": "r²SCAN", "starting_structure": "a calculated one from the Materials Project"}, "values": {"host_band_gap_eV": 1.54, "stable_charges": [1, 0], "transition_levels": [{"charges": "+1/0", "above_valence_band_eV": 1.52, "below_conduction_band_eV": 0.01, "kind": "shallow donor"}]}, "ground_state": {"method": "r²SCAN", "program": "our DFT code", "energy_above_hull_meV_per_atom": 0, "magnetic_order": "none"}, "notes_on_the_results": {"notes": ["Charges from +1 to −1 were calculated, in a supercell of 48 atoms whose images lie 9.6 Å apart. There, at one mean-value k-point, away from Γ, VASP relaxed ten defect structures with PBEsol, and then, with r²SCAN, the best at each charge that the defect held. A relaxation stops, often at its first step in the second functional, once it is predicted to gain under 4 meV more in the first or 8 meV in the second, and that gain is counted. One that runs out of steps may have up to 50 meV left. The size correction (after Kumagai and Oba) uses a static permittivity of 12.0 to 13.4 by axis. Of two sites it is on the one that is lowest at a charge of +1, by 0.02 eV in PBEsol. Its other charges were started only there, and on another site its levels may differ.", "VASP then ran HSE06 on three of the defect's structures and on the perfect cell, with the atoms held. Those are the states that were stable in r²SCAN or might become so, and the hybrid hasn't tested any other charge. The valence-band top is the perfect cell's highest level, moved by r²SCAN's step from its k-point to the true top, and the gap of 1.5 eV is HSE06's by our DFT code. These values leave out spin–orbit coupling, which narrows the ground state's gap by 0.02 eV.", "As the Fermi level rises through the gap, the defect's charge goes from +1 to 0. (+1/0) is shallow: no deeper state of its electron was found, and a hydrogen-like model with a calculated band mass of 0.15 free-electron masses binds it by roughly 0.013 eV. No negative state was found to be stable in the gap (though the crossing (+1/−1) lies only 0.33 eV inside the conduction band).", "Counting from the valence-band top, the study from r²SCAN's energies, in the same gap, has (+1/0) shallow, about 0.013 eV from the conduction-band bottom by a hydrogen-like model.", "At a charge of +1, it has 4 S at 2.53 to 2.62 Å, where Ag had 4 S at 2.51 to 2.57 Å.", "At a charge of −1 the extra electrons spread widely from each of the search's usual starting structures that settled in PBEsol, whose conduction band lies too low. So four distorted starting structures were relaxed again at a k-point where that band lies 0.45 eV higher. The lowest structure that kept those electrons localised was relaxed in r²SCAN at the usual k-point, and kept them there too."]}, "run_times": {"this_property": ["Our DFT code, HSE06 single point with band energies (16 atoms, 54 k-points, bands at 1 k-point): 2.2 min on 32 vCPUs (AMD EPYC).", "Our DFT code, r²SCAN single point with band energies (16 atoms, 54 k-points, bands at 4 k-points): 20 s on 4 vCPUs (AMD EPYC 9R45).", "Our DFT code, r²SCAN DFPT Γ-point phonons, permittivity and Born charges with their ground state (16 atoms, 72 k-points, 294-point k-mesh for the density and further k-points of its own for the field's response): 9.4 min on 16 vCPUs (Intel Xeon).", "pydefect, finite-size charge corrections, 13 runs: 2 s each on 4 vCPUs (AMD EPYC), summing to 26 s.", "Its runs, timed or not, include those on the perfect crystal, and the semilocal search for the defect's structures."]}}